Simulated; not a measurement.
{"formula": "Ba3LaS4", "space_group": "P2/c", "property": "plasma frequency and Fermi velocity", "method": {"name": "r²SCAN+rVV10", "program": "The DFT code and BoltzTraP2 26.3.1", "known_error": "In our tests on 28 metals, its plasma frequencies missed the measured ones by 13% in the median and were mostly too high, most of all in the magnets Fe and FeSn, at 1.7 and 2.6 times the measured."}, "notes": ["BoltzTraP2 interpolated the bands from 370 irreducible k-points. The sums over the Fermi surface are at 300 K, without spin–orbit coupling. The plasma frequency is Drude's, unscreened. All electrons are taken to have one mean free path λ, which isn't calculated. Correlations that make electrons heavier are left out."], "structure": {"cell": {"a": 7.665, "b": 8.827, "c": 7.601, "beta": 109.54}, "sites": [["Ba", "2e", 0, 0.1236, 0.25], ["Ba", "2e", 0, 0.6241, 0.25], ["Ba", "2f", 0.5, 0.376, 0.25], ["La", "2f", 0.5, 0.8767, 0.25], ["S", "4g", 0.2599, 0.361, 0.5128], ["S", "4g", 0.271, 0.1153, 0.9983]], "relaxed_in": "r²SCAN+rVV10", "starting_structure": "a calculated one from the Alexandria database"}, "values": {"plasma_frequency_eV": 2.93, "rms_fermi_velocity_1e5_m_per_s": 5.91, "resistivity_times_mean_free_path_1e-16_ohm_m2": 34.8, "lowest_plasma_frequency_eV": 2.82, "highest_plasma_frequency_eV": 3.12, "resistivity_times_mean_free_path_along_best_axis_1e-16_ohm_m2": 31.0, "resistivity_times_mean_free_path_along_worst_axis_1e-16_ohm_m2": 37.7}, "ground_state": {"method": "r²SCAN+rVV10", "program": "dft", "energy_above_hull_meV_per_atom": 30, "magnetic_order": "none"}, "notes_on_the_results": {"notes": ["The plasma frequency is 3.12 eV at 2° from [101], 2.84 at 2° from [10−1] and 2.82 along b, with a root mean square of 2.93. On their own k-mesh, these sums have 0.29 states per eV and atom at the Fermi level.", "The resistivity times λ is 31.0 × 10⁻¹⁶ Ω m² along [101], 36.3 along [10−1] and 37.7 along b, with a harmonic mean of 34.8."]}, "run_times": {"this_property": ["r²SCAN+rVV10 single point with band energies, 5 runs (16 atoms, 5×5×5 k-mesh): from 18 s (bands at 55 k-points) to 53 s (bands at 370 k-points) on 16 vCPUs (AMD EPYC), summing to 2.8 min.", "BoltzTraP2, band interpolation and Boltzmann transport, 3 runs (16 atoms, 4 bands): from 2 s (130 irreducible k-points) to 3 s (370 irreducible k-points) on 4 vCPUs (Intel Xeon), summing to 8 s.", "Together these used 45 vCPU-minutes."]}}